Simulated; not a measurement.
{"formula": "BaAuO2", "space_group": "C2/m", "property": "lattice thermal conductivity", "of": {"temperature_K": 300}, "method": {"name": "the phonons' Boltzmann equation with three-phonon, four-phonon and isotope scattering, and wave-like tunnelling between branches, on forces from r²SCAN", "program": "The DFT code, phono3py 4.13 and FourPhonon 1.3, with our own scripts for the force constants", "known_error": "In our test of r²SCAN near 300 K on 44 crystals that are bonded in three dimensions, it lay typically 13% above single crystals' measured values and 50% above polycrystals', and one in ten was off by a factor of 2."}, "notes": ["The crystal is taken as perfectly ordered, and any mixing of its elements on one kind of site, as in a solid solution, would usually lower the conductivity, and greatly if their masses differ widely.", "The conductivity is a mean over directions, for the perfect lattice as it is at 0 K, whether or not that survives to this temperature.", "The force constants were fitted to the forces in 178 randomly displaced supercells, with Born charges found by perturbation theory with r²SCAN.", "The strongest bonds set the cubic forces' share, which says little of a loosely held atom.", "The carriers' medians are weighted by the heat that each mode carries, and that of the free path needn't be the product of the other two. These medians follow whichever modes still carry the heat, so more scattering can raise them.", "The carriers' speed along a direction is only its part that way, and the figures that name no direction are of the mean.", "Branches are counted from the lowest at each wavevector.", "The phonons' mesh has 1,350 wavevectors, and a listed mode's share of the heat is that of all its equivalent wavevectors together. The modes nearest Γ also stand for the longer waves that the mesh misses, so their shares, and those of the lowest frequencies, depend on the mesh.", "Tunnelling between branches is in the conductivity, and is left out of the shares of the heat and of the medians.", "An element's sites are numbered in the order in which the structure lists them.", "Wavevectors q are in the reciprocal axes of the conventional cell. After ≡ comes the shortest equivalent one.", "The values leave out spin–orbit coupling.", "The remaining notes are on the crystal's structure and ground state.", "In our tests on compounds of Rh, Ir, Pd, Pt or Au with oxygen or a halogen, the gap in r²SCAN was typically 30 to 50% narrower than HSE06's, which may itself be too wide."], "structure": {"cell": {"a": 7.334, "b": 10.18, "c": 3.869, "beta": 90.19}, "sites": [["Ba", "4e", 0.25, 0.25, 0], ["Au", "2c", 0, 0, 0.5], ["Au", "2d", 0, 0.5, 0.5], ["O", "4h", 0, 0.1982, 0.5], ["O", "4i", 0.252, 0, 0.7263]], "relaxed_in": "r²SCAN", "starting_structure": "a calculated one from the Materials Project"}, "values": {"conductivity_W_per_m_K": 3.5, "conductivity_by_axis_W_per_m_K": {"a": 5.1, "b": 2.5, "c": 2.8}, "isotopically_pure_conductivity_W_per_m_K": 3.5, "conductivity_in_100_nm_grains_W_per_m_K": 2.7, "conductivity_by_axis_within_one_100_nm_grain_W_per_m_K": {"a": 4.1, "b": 1.9, "c": 2.0}, "frequency_below_which_heat_is_carried_in_100_nm_grains_cm-1": {"50%": 66, "90%": 328}, "percent_of_heat_by_the_lowest_three_branches_in_100_nm_grains": 45, "lattice_thermal_diffusivity_mm2_per_s": 1.8, "isochoric_heat_capacity_MJ_per_m3_K": 1.98, "heat_carriers": {"median_free_path_nm": 13, "median_speed_km_per_s": 1.7, "median_lifetime_ps": 8.5, "percent_of_heat_capacity_that_carries_half_the_heat": 3.1}, "heat_carriers_along_the_best_direction": {"median_speed_km_per_s": 1.6, "median_lifetime_ps": 6.0, "percent_of_heat_capacity_that_carries_half_the_heat": 3.0}, "heat_carriers_along_the_worst_direction": {"median_speed_km_per_s": 1.2, "median_lifetime_ps": 15, "percent_of_heat_capacity_that_carries_half_the_heat": 0.66}, "frequency_below_which_heat_is_carried_cm-1": {"50%": 50, "90%": 158}, "percent_of_heat_by_frequency_cm-1": {"0 to 50": 50, "50 to 100": 27, "100 to 150": 12, "150 to 200": 1, "200 to 250": 1, "250 to 300": 0, "300 to 350": 2, "350 to 400": 2, "over 400": 4}, "percent_of_heat_by_branch": {"1": 18, "2": 20, "3": 19, "4": 6, "5": 4, "6": 3, "7 to 24": 31}, "modes_that_carry_the_most_heat": [{"branch": 3, "at": "q = (1/9, 0, 0)", "equivalent_wavevectors": 2, "frequency_cm-1": 21, "speed_km_per_s": 4.1, "lifetime_ps": 69, "percent_of_heat": 2.3}, {"branch": 3, "at": "q = (0, 0, 1/15)", "equivalent_wavevectors": 2, "frequency_cm-1": 20, "speed_km_per_s": 3.3, "lifetime_ps": 87, "percent_of_heat": 2.3}, {"branch": 1, "at": "q = (1/9, 0, 0)", "equivalent_wavevectors": 2, "frequency_cm-1": 8, "speed_km_per_s": 1.9, "lifetime_ps": 250, "percent_of_heat": 1.8}, {"branch": 3, "at": "q = (1/9, 1/5, 0)", "equivalent_wavevectors": 4, "frequency_cm-1": 32, "speed_km_per_s": 3.6, "lifetime_ps": 25, "percent_of_heat": 1.4}, {"branch": 1, "at": "q = (0, 0, 1/15)", "equivalent_wavevectors": 2, "frequency_cm-1": 8, "speed_km_per_s": 1.7, "lifetime_ps": 180, "percent_of_heat": 1.3}, {"branch": 3, "at": "q = (0, 1/5, 1/15)", "equivalent_wavevectors": 4, "frequency_cm-1": 30, "speed_km_per_s": 3.3, "lifetime_ps": 27, "percent_of_heat": 1.3}, {"branch": 3, "at": "q = (0, 1/5, 0)", "equivalent_wavevectors": 2, "frequency_cm-1": 26, "speed_km_per_s": 3.8, "lifetime_ps": 29, "percent_of_heat": 1.2}, {"branch": 2, "at": "q = (1/9, 1/5, 0)", "equivalent_wavevectors": 4, "frequency_cm-1": 17, "speed_km_per_s": 2.1, "lifetime_ps": 60, "percent_of_heat": 1.1}], "heat_capacity_weighted_anharmonic_linewidth_percent_of_frequency": 3.2, "cubic_forces_at_classical_thermal_displacements_percent_of_harmonic": 20, "four_phonon_percent_of_heat_carrying_phonons_scattering": 10, "tunnelling_percent_of_conductivity": 5}, "ground_state": {"method": "r²SCAN", "program": "dft", "energy_above_hull_meV_per_atom": 54, "magnetic_order": "none"}, "notes_on_the_results": {"notes": ["The conductivity would be 12% higher without four-phonon scattering, and 1% lower in the relaxation-time approximation.", "Our own correction for the longest sound waves, which phono3py's mesh samples poorly, gives 9% of the conductivity.", "The grains' walls are taken to scatter every phonon. The conductivity in grains includes 0.18 W/(m K) of tunnelling, which was calculated again with the walls' scattering added to the modes' widths. The values by axis within one grain include tunnelling.", "Tunnelling isn't calculated again for the mean values without four-phonon scattering and with one isotope of each element, but is held at 0.18 W/(m K).", "By the fitted force constants, the lowest optical mode at Γ is 46 cm⁻¹, with 69% of its kinetic energy on Ba and 27% on Au (25% on Au2); and the lowest mode of the waves that double the cell, at the zone-boundary point q = (1, 0, 0) ≡ (0, 1, 0), is 33 cm⁻¹, with 88% of its kinetic energy on Ba and 12% on O. Under 40 cm⁻¹ the fit can be off by tens of cm⁻¹, and can hide a weak instability. A mode can be low because its atoms are heavy, so these shares needn't show which atom is held most loosely.", "A separate calculation of its harmonic spectrum, by frozen waves, found no imaginary mode at its own wavevectors."]}, "run_times": {"this_property": ["Drawing of randomly displaced supercells: 2 s on 4 vCPUs (AMD EPYC).", "r²SCAN single point, 96 runs: from 18 s (24 atoms, 15 k-points) to 32 s (32 atoms, 15 k-points) on 4 vCPUs (AMD EPYC), summing to 39 min.", "r²SCAN single point, 86 runs: from 7 s (40 atoms, 12 k-points) to 22 s (40 atoms, 32 k-points) on 16 vCPUs, summing to 17 min.", "r²SCAN DFPT permittivity and Born charges with their ground state (8 atoms, 120 k-points, further k-points of its own for the field's response): 3.5 min on 4 vCPUs (Intel Xeon Platinum 8375C).", "phono3py and FourPhonon, phonon Boltzmann transport with three-phonon scattering and randomly sampled four-phonon processes, after a fit of force constants to given forces (8 atoms, 1,350 three-phonon q-points): 5.4 min on 16 vCPUs (AMD EPYC).", "Together these used 8.8 vCPU-hours."]}}